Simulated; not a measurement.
{"formula": "Y2NiIr4Ge3", "space_group": "P-4m2", "property": "Mössbauer parameters", "of": {"nucleus": "193Ir"}, "method": {"name": "r²SCAN", "program": "dft", "known_error": "These runs use the DFT code's usual PAW data, as the ground state did."}, "notes": ["The hyperfine field rests on the calculated magnetic order, leaves out its orbital and dipolar parts, which can be as large, and isn't given as a value. It has hardly been tested at this nucleus, and may be several times off.", "Spin–orbit coupling is left out, which can move the gradients at and beside Ir. In our tests it moved some heavy elements' by next to nothing, and Bi's in Bi₂Se₃ by over half.", "The gradients are those of the magnetic state, whose order, uneven filling of the orbitals or slight distortion can give a site a gradient or an asymmetry that the structure's symmetry forbids."], "caution": "The crystal's structure or ground state is in some doubt; see the notes after the results.", "values": {"sites": {"Ir1": {"isomer_shift_mm_per_s": -0.42, "quadrupole_splitting_mm_per_s": 2.35, "Vzz_1e21_V_per_m2": 15.3, "asymmetry": 0, "Vzz_axis": "along c", "contact_hyperfine_field_T": null}, "Ir2": {"isomer_shift_mm_per_s": -0.48, "quadrupole_splitting_mm_per_s": 2.51, "Vzz_1e21_V_per_m2": 16.3, "asymmetry": 0, "Vzz_axis": "along c", "contact_hyperfine_field_T": null}, "Ir3": {"isomer_shift_mm_per_s": 0.95, "quadrupole_splitting_mm_per_s": -1.84, "Vzz_1e21_V_per_m2": -11.4, "asymmetry": 0.55, "Vzz_axis": "along c (towards a neighbouring Ge)", "contact_hyperfine_field_T": null}}, "mean_isomer_shift_mm_per_s": 0.25}, "structure": {"cell": {"a": 4.117, "c": 10.207}, "sites": [["Y", "2g", 0, 0.5, 0.2472], ["Ni", "1a", 0, 0, 0], ["Ir", "1c", 0.5, 0.5, 0.5], ["Ir", "1d", 0, 0, 0.5], ["Ir", "2g", 0, 0.5, 0.8681], ["Ge", "1b", 0.5, 0.5, 0], ["Ge", "2g", 0, 0.5, 0.633]], "relaxed_in": "r²SCAN", "starting_structure": "a calculated one from the Alexandria database"}, "ground_state": {"method": "r²SCAN", "program": "dft", "energy_above_hull_meV_per_atom": 44, "magnetic_order": "ferromagnetic", "kind_of_order_is_decided_in_this_method": false}, "notes_on_the_results": {"notes": ["The parameters are for atoms at rest. Velocities are for the γ ray of 73 keV. The splitting has the sign of eQVzz, for the ground level's tabulated quadrupole moment Q of +751 mb (Stone, IAEA, INDC(NDS)-0833, 2021). A site's number counts its element's sites in the structure's order.", "At Ir1 the calculation gives a contact hyperfine field of −3.4 T, counted as positive along the crystal's net spin moment.", "At Ir2 the calculation gives a contact hyperfine field of −0.2 T, counted as positive along the crystal's net spin moment.", "At Ir3 the calculation gives a contact hyperfine field of +8.1 T, counted as positive along the crystal's net spin moment.", "By Löwdin's projections in the DFT code, Ir1's d orbitals hold 8.11 electrons, and dxy + dx²−y² − (dxz + dyz)/2 − dz² is −0.14, with z along the axis of Vzz; Ir2's d orbitals hold 8.12 electrons, and dxy + dx²−y² − (dxz + dyz)/2 − dz² is −0.17, with z along the axis of Vzz; Ir3's d orbitals hold 8.18 electrons, and dxy + dx²−y² − (dxz + dyz)/2 − dz² is +0.05, with z along the axis of Vzz. These counts move charge from anions to cations, so they compare only between sites with like neighbours, and to about 0.03 electron. A positive imbalance makes Vzz more positive, but uneven p orbitals, which aren't counted, often outweigh it.", "The isomer shift is against Ir metal, from the density at the nucleus by a straight line that is fitted to the measured shifts of 7 sites. So few sites make the known error itself unsure, and five of them are complex ions, which we calculated in salts of our own choice.", "The remaining notes are on the crystal's structure and ground state.", "The magnetic order is undecided, since the lowest states are too close to rank with confidence. DFT often gives a metal weak moments that the real one lacks, so this one's may not be real."]}, "run_times": {"this_property": ["r²SCAN single point with electric field gradients (10 atoms, 2,250 k-points, spin-polarised): 2.1 min on 16 vCPUs (Intel Xeon).", "r²SCAN single point with electric field gradients on a coarser k-mesh as a check (10 atoms, 1,152 k-points, spin-polarised): 6.7 min on 4 vCPUs (Intel Xeon).", "r²SCAN single point (10 atoms, 576 k-points, spin-polarised): 52 s on 16 vCPUs (AMD EPYC).", "Together these used 74 vCPU-minutes."]}}